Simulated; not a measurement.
{"formula": "Fe2AlO4", "space_group": "Fd-3m", "property": "surface energy and work function", "of": {"face": "(1 1 0)", "termination": "half a plane of FeO2, with FeAlO2 at 1.46 Å beneath it as cut"}, "method": {"name": "r²SCAN on a slab", "program": "dft", "known_error": "In our r²SCAN tests on four faces of Fe and Ni, work functions were 0.25 to 1.0 eV too low, and Fe's mean surface energy matched measurement; other magnets' are untested."}, "notes": ["The slab was started in the crystal's magnetic order, and no other was tried at the face.", "The surface stress is rough: in our test on one face of a metal, it went from 0.8 to 1.9 N/m with the mesh and the thickness.", "The moments are sizes, for each element's outermost atoms, however deep those lie. Each is within a sphere whose radius is about 0.4 of its atom's shortest bond, so a change in that bond at the face changes the value by that alone.", "The cut leaves half of one plane on each side, and a face that ends in a whole plane can have very different values.", "The cut breaks 12.4 Fe–O (2.07 Å) and 8.3 Al–O (1.79 Å) bonds per nm², for the two new faces together.", "The slab's atoms weren't shaken in DFT, so any distortion that orders the orbitals at the face may have been missed. In our tests with a U on six faces whose ions have a choice of orbitals, shaking lowered two surface energies, by 12 and 23%.", "The slab is bare and stoichiometric. A learned potential (PET-OMat) chose its cut and starting positions, from which r²SCAN relaxed it, with its middle held. A reconstruction may have been missed, and no other thickness was tried.", "The remaining notes are on the crystal's structure and ground state.", "Without a U, r²SCAN can turn an insulating oxide or halide with moments into a metal.", "r²SCAN can give a metal moments that are too large, or that the real one lacks, and can choose the wrong order.", "r²SCAN puts the magnetic metals Cr, Fe and Co too low in energy beside many of their compounds, so this crystal's energy above the hull may be too high."], "caution": "Some of these results are doubtful; see the notes after them.", "values": {"surface_energy_J_per_m2": 1.33, "work_function_eV": 5.06, "tensile_surface_stress_averaged_over_directions_N_per_m": 3.7, "outer_atoms_move_out_from_slab_middle_A": {"O": {"least": -1.07, "greatest": -0.3}, "Fe": -0.42}, "moment_within_spheres_of_topmost_atoms_μB": {"Fe": 3.33}, "their_moment_within_spheres_in_the_crystal_μB": {"Fe": 3.75}}, "structure": {"origin_choice": 2, "cell": {"a": 8.266}, "sites": [["Fe", "16c", 0, 0, 0], ["Al", "8b", 0.375, 0.375, 0.375], ["O", "32e", 0.2503, 0.2503, 0.2503]], "relaxed_in": "r²SCAN", "starting_structure": "a calculated one from the Materials Project", "slab": {"atoms": 56, "thickness_A": 11.7, "surface_cell": {"a": 5.85, "b": 8.27, "gamma": 90.0}}}, "ground_state": {"method": "r²SCAN", "program": "dft", "energy_above_hull_meV_per_atom": 65, "magnetic_order": "ferromagnetic"}, "notes_on_the_results": {"notes": ["Relaxing forms new Al–O bonds of 1.80 Å in place of severed ones.", "It moves O atoms by up to 2.0 Å, so the values are of a face that has rearranged, and may no longer end as it was cut.", "Relaxed in a learned potential, the crystal itself gains a little by distorting, which may have lowered this surface energy by up to 0.06 J/m².", "In r²SCAN+U (U = 2.5 eV on Fe) the crystal has a gap of 0.14 eV. Here it's relaxed and cut without the U, which our slabs keep only for closed shells, or for magnets with a clear gap. The slab's d or f electrons may still have settled in other orbitals than the crystal's, which isn't checked directly.", "Another cut of this face gives 1.62 J/m², as the mean of its two sides.", "The remaining notes are on the crystal's structure and ground state.", "The Fe ions lie on a symmetry axis and, by a rough count from the net moment, may have their d level partly filled, and no run started from a Jahn–Teller distortion that alternates from ion to ion. So r²SCAN could have missed a gap that needs such a distortion, or an order of the orbitals or charges."]}, "run_times": {"this_property": ["The learned potential PET-OMat, first guess at the structure, which DFT may not use (14 atoms): 13 s on 4 vCPUs (AMD EPYC).", "The learned potential PET-OMat, screening and relaxations of candidate slabs, 4 runs: from 94 s (at most 96 atoms, 1 face) to 6.9 min (at most 96 atoms, 6 faces) on 16 vCPUs (AMD EPYC), summing to 19 min.", "r²SCAN relaxation in a fixed cell, 6 runs (spin-polarised, cell with vacuum): from 82 s (56 atoms, 35 k-points, 7 steps) to 10 min (42 atoms, 49 k-points, 10 steps) on 16 vCPUs, summing to 23 min.", "r²SCAN single point, 10 runs (spin-polarised): from 42 s (14 atoms, 1,610 k-points) to 3.4 min (84 atoms, 60 k-points, cell with vacuum) on 16 vCPUs, summing to 17 min.", "Together these used 16 vCPU-hours.", "These runs were for 6 cuts of its faces together."]}}